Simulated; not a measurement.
{"formula": "Cu3Mn3Te8", "space_group": "R-3m", "property": "magnetic ground state among collinear orders", "method": {"name": "r²SCAN", "program": "dft", "known_error": "On metals of V to Ni other than oxides and halides in our tests, it told rightly whether a magnet has a net moment or is an antiferromagnet in 82 of 96, made strong magnets' net moments 14% too large on average, and gave moments to 13 of 22 that have no magnetic order. Its competing phases and elements may have used any of our builds. Put on one zero, their energies agreed within 0.13 meV per atom in nine of ten, but about one magnetic run in fifty ended in another state."}, "notes": ["The moments are spins alone, and a site's is that within a sphere whose radius is about 0.4 of its atom's shortest bond.", "A label such as Cu2 counts that element's sites, in the structure's order.", "The values with spin–orbit coupling rest on a further run, with no atom moved and the spins started along c. All the others leave it out.", "The polarisation is averaged over about 0.1 eV.", "Moments that are too large can reverse the polarisation's sign, as they do in iron.", "In our tests r²SCAN made most magnetic metals' net moments too large, a few by over half. A weak moment can be several times too large, and even a large one may not be real."], "caution": "Some of these results are doubtful; see the notes after them.", "structure": {"cell": {"a": 7.913, "c": 19.54}, "sites": [["Cu", "3a", 0, 0, 0], ["Cu", "6c", 0, 0, 0.3767], ["Mn", "9d", 0.5, 0, 0.5], ["Te", "6c", 0, 0, 0.2454], ["Te", "18h", 0.1576, 0.8424, 0.0849]], "relaxed_in": "r²SCAN", "starting_structure": "a calculated one from the Alexandria database"}, "values": {"magnetic_order": "ferromagnetic", "kind_of_order_is_decided_in_this_method": true, "net_moment_μB_per_formula_unit": 10.15, "magnetisation_T": 0.33, "site_moments_μB": {"Cu2": -0.08, "Mn": 3.84, "Te1": -0.13, "Te2": -0.11}, "spin_polarisation_at_fermi_level_percent": 21, "with_spin_orbit": {"sizes_of_spin_moments_μB": {"Mn": 3.85}, "net_spin_moment_μB_per_formula_unit": 10.3}, "without_it_on_the_same_k_points": {"sizes_of_spin_moments_μB": {"Mn": 3.84}, "net_spin_moment_μB_per_formula_unit": 10.23}, "list_of_orders": [{"order": "parallel spins", "energy_meV_per_magnetic_atom": 0}, {"order": "spins opposed in none of the Mn–Mn pairs at 3.96 Å, none at 6.87 Å and half at 6.88 Å", "energy_meV_per_magnetic_atom": 19.1}, {"order": "spins opposed in 2/3 of the Mn–Mn pairs at 3.96 Å, 2/3 at 6.87 Å and 2/3 at 6.88 Å", "energy_meV_per_magnetic_atom": 40}, {"order": "spins opposed in none of the Mn–Mn pairs at 3.96 Å, none at 6.87 Å and all at 6.88 Å", "energy_meV_per_magnetic_atom": 55}]}, "ground_state": {"method": "r²SCAN", "program": "dft", "energy_above_hull_meV_per_atom": 35}, "notes_on_the_results": {"notes": ["By their coarse meshes of k-points, the list's energies can be several meV off.", "This is the lowest state found from eight collinear starts. The list's distances and energies, per Mn, are from rougher runs with fewer k-points, on the structure relaxed from parallel spins. With the two compared states relaxed and with the full k-points, the best other state of short period (spins opposed in 2/3 of the pairs at 3.96 Å, 2/3 at 6.87 Å and 2/3 at 6.88 Å) lies 34 meV per Mn higher. An order that turns over less often, as with two layers up and two down, or unevenly, as with one spin in four, lies closer to parallel spins, at +20 meV per Mn with the full k-points, but isn't counted as the best other state. The list leaves out further states, from +56 up."]}}